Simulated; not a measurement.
{"formula": "AgInSiS4", "space_group": "I-4", "property": "electric field gradients and quadrupole couplings", "method": {"name": "r²SCAN", "program": "dft", "known_error": "In our tests on 74 crystals, 83 quadrupole couplings of various elements lay typically 10% from the measured ones, and within 25% four times in five, though small ones can be far off."}, "notes": ["The gradients are for atoms at rest. Vzz is the tensor's principal value of largest size. A coupling is the size of eQVzz/h, for the isotope's tabulated quadrupole moment Q (Stone, IAEA, INDC(NDS)-0833, 2021).", "Spin–orbit coupling is left out, which can move the gradients at and beside In. In our tests it moved some heavy elements' by next to nothing, and Bi's in Bi₂Se₃ by over half.", "The remaining notes are on the crystal's structure and ground state.", "r²SCAN puts Cu's and Ag's filled d levels too high, so such a compound's gap is typically 0.6 to 1.1 eV too narrow, and can close."], "structure": {"cell": {"a": 5.912, "c": 9.697}, "sites": [["Ag", "2a", 0, 0, 0], ["In", "2b", 0, 0, 0.5], ["Si", "2c", 0, 0.5, 0.25], ["S", "8g", 0.2177, 0.2729, 0.3575]], "relaxed_in": "r²SCAN", "starting_structure": "a calculated one, made by putting other elements into a structure from the Materials Project or the Crystallography Open Database and relaxing it with the learned potential PET-OMat"}, "values": {"sites": {"Ag": {"Vzz_1e21_V_per_m2": 2.78, "asymmetry": 0.0}, "In": {"Vzz_1e21_V_per_m2": 0.66, "asymmetry": 0.0, "Vzz_axis": "along c", "isotope": "115In", "quadrupole_coupling_size_MHz": 12.3, "highest_NQR_line_MHz": 2.05}, "Si": {"Vzz_1e21_V_per_m2": 1.03, "asymmetry": 0.0}, "S": {"Vzz_1e21_V_per_m2": -10.7, "asymmetry": 0.79, "isotope": "33S", "quadrupole_coupling_size_MHz": 18.0, "highest_NQR_line_MHz": 9.89}}}, "ground_state": {"method": "r²SCAN", "program": "dft", "energy_above_hull_meV_per_atom": 2, "magnetic_order": "none"}, "notes_on_the_results": {"notes": ["By Löwdin's projections, In's p orbital along the axis of Vzz holds 0.49 electrons, and the two across it 0.49 each on average. These counts move charge from anions to cations, so they compare only between sites with like neighbours, and to about 0.03 electron. In our tests an imbalance of under 0.2 electron followed the gradient poorly."]}, "run_times": {"this_property": ["r²SCAN single point with electric field gradients (7 atoms, 245 k-points): 11 s on 4 vCPUs (AMD EPYC).", "r²SCAN single point (7 atoms, 245 k-points): 12 s on 4 vCPUs (AMD EPYC).", "Together these used 92 vCPU-seconds."]}}